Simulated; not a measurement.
{"formula": "Mg2RuZn3", "space_group": "R-3m", "property": "relaxed structure and formation energy", "method": {"name": "r²SCAN", "program": "dft", "known_error": "On alloys and other crystals with few anions or none in our tests, it missed measured formation enthalpies by 0.05 eV per atom and volumes by 1.5% on average. Its competing phases and elements may have used one too. Put on one zero, their energies agreed within 0.13 meV per atom in nine of ten, but about one magnetic run in fifty ended in another state."}, "notes": ["A learned potential took the relaxation's first steps, and DFT finished it. No distortion of lower symmetry was looked for, except any that an order of spins or orbitals brings, so the crystal may be unstable against one.", "The hull is built from a list of measured and predicted phases of these elements, in the same method. Most of those were relaxed by a learned potential and then loosely by DFT, which in a few left the potential's cell as it was.", "In our tests the cohesive energies of 22 transition metals missed by 0.4 eV per atom on average, and a compound carries its elements' errors in proportion.", "The states at the Fermi level are averaged over about 0.1 eV.", "The formation energy is relative to hcp Mg, hcp Ru and hcp Zn.", "Our list of phases has no other structure of this formula, so none was compared."], "values": {"formation_energy_eV_per_atom": -0.238, "energy_above_hull_meV_per_atom": 0, "cohesive_energy_eV_per_atom": 2.59, "band_gap_eV": 0.0, "states_at_fermi_level_per_eV_per_atom": 0.33, "unenhanced_sommerfeld_coefficient_mJ_per_K2_per_mol_of_atoms": 0.77, "density_g_per_cm3": 6.09, "volume_Å3_per_atom": 15.73, "magnetic_order": "none", "dimensions_of_bonding": 3, "is_polar": false, "nearest_neighbours_Å": {"Zn–Zn": 2.53, "Ru–Zn": 2.58, "Mg–Zn": 2.93}, "neighbours": {"Mg": "9 Zn (3 at 2.93 and 6 at 3.06 Å), 3 Ru at 2.95 Å and 4 Mg (3 at 3.03 and 1 at 3.45 Å)", "Ru": "6 Zn at 2.58 Å and 6 Mg at 2.95 Å [icosahedron]", "Zn": "4 Zn at 2.53 Å, 2 Ru at 2.58 Å and 6 Mg (2 at 2.93 and 4 at 3.06 Å) [icosahedron]"}, "lowest_mixture_of_other_formulas": [{"formula": "MgZn2", "space_group": "P6_3/mmc", "share_of_atoms": 0.5, "formation_energy_eV_per_atom": -0.165, "structure_is_from": "the Materials Project"}, {"formula": "Mg3Ru2", "space_group": "P4_132", "share_of_atoms": 0.278, "formation_energy_eV_per_atom": -0.138, "structure_is_from": "the Materials Project"}, {"formula": "RuZn3", "space_group": "I4/mmm", "share_of_atoms": 0.222, "formation_energy_eV_per_atom": -0.175, "structure_is_from": "the Materials Project"}], "energy_above_that_mixture_meV_per_atom": -78}, "structure": {"cell": {"a": 5.056, "c": 12.786}, "sites": [["Mg", "6c", 0, 0, 0.3653], ["Ru", "3a", 0, 0, 0], ["Zn", "9d", 0.5, 0, 0.5]], "relaxed_in": "r²SCAN", "before_relaxation": {"source": "a calculated one from the Alexandria database", "space_group": "R-3m", "cell": {"a": 5.113, "c": 12.92}, "sites": [["Mg", "6c", 0, 0, 0.365], ["Ru", "3a", 0, 0, 0], ["Zn", "9d", 0.5, 0, 0.5]]}}, "notes_on_the_results": {"notes": ["The relaxed crystal is itself among the listed phases, one from Alexandria.", "No lower state came from starting with parallel or opposed spins."]}, "run_times": {"relaxation_and_ground_state": ["The learned potential PET-MAD, first guess at the structure, which DFT may not use (6 atoms): 9 s on 4 vCPUs (Intel Xeon).", "r²SCAN single point, 10 runs: from 6 s (6 atoms, 98 k-points, spin-polarised) to 14 s (12 atoms, 196 k-points, spin-polarised, light settings) on 4 vCPUs (AMD EPYC), summing to 92 s.", "r²SCAN single point, 2 runs (12 atoms, spin-polarised, light settings): 7 s (216 k-points) and 10 s (256 k-points) on 16 vCPUs (AMD EPYC).", "r²SCAN relaxation (6 atoms, 432 k-points, 6 steps): 16 s on 4 vCPUs (AMD EPYC).", "r²SCAN relaxation (6 atoms, 1,024 k-points, 4 steps): 7 s on 16 vCPUs (AMD EPYC).", "r²SCAN single point with band energies (6 atoms, 8×8×8 k-mesh, bands at 247 k-points): 11 s on 4 vCPUs (AMD EPYC).", "Together these used 15 vCPU-minutes."]}}